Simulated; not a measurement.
{"formula": "Sr2Zn2O2TeSe", "space_group": "P3m1", "property": "electric field gradients and quadrupole couplings", "method": {"name": "r²SCAN", "program": "dft", "known_error": "In our tests on 74 crystals, 83 quadrupole couplings of various elements lay typically 10% from the measured ones, and within 25% four times in five, though small ones can be far off."}, "notes": ["The gradients are for atoms at rest. Vzz is the tensor's principal value of largest size. A coupling is the size of eQVzz/h, for the isotope's tabulated quadrupole moment Q (Stone, IAEA, INDC(NDS)-0833, 2021). A site's number counts its element's sites in the structure's order.", "Spin–orbit coupling is left out, which can move the gradients at and beside Te. In our tests it moved some heavy elements' by next to nothing, and Bi's in Bi₂Se₃ by over half.", "The remaining notes are on the crystal's structure and ground state.", "The gap of an oxide of Zn, Cd, In or tetravalent Sn in r²SCAN is often half the real one.", "With spin–orbit coupling a gap in r²SCAN is usually too narrow, so it needn't be nearer the real one than the gap without."], "structure": {"cell": {"a": 4.108, "c": 12.067}, "sites": [["Sr", "1a", 0, 0, 0], ["Sr", "1b", "1/3", "2/3", 0.4803], ["Zn", "1c", "2/3", "1/3", 0.2718], ["Zn", "1c", "2/3", "1/3", 0.7916], ["O", "1c", "2/3", "1/3", 0.4283], ["O", "1c", "2/3", "1/3", 0.9483], ["Te", "1a", 0, 0, 0.6977], ["Se", "1b", "1/3", "2/3", 0.198]], "relaxed_in": "r²SCAN", "starting_structure": "a calculated one from the Open Quantum Materials Database"}, "values": {"sites": {"Sr1": {"Vzz_1e21_V_per_m2": 10.4, "asymmetry": 0.0, "isotope": "87Sr", "quadrupole_coupling_size_MHz": 76.6, "highest_NQR_line_MHz": 12.8}, "Sr2": {"Vzz_1e21_V_per_m2": 9.43, "asymmetry": 0.0, "isotope": "87Sr", "quadrupole_coupling_size_MHz": 69.5, "highest_NQR_line_MHz": 11.6}, "Zn1": {"Vzz_1e21_V_per_m2": -7.34, "asymmetry": 0.0, "Vzz_axis": "along c (towards a neighbouring O)", "isotope": "67Zn", "quadrupole_coupling_size_MHz": 21.6, "highest_NQR_line_MHz": 6.49}, "Zn2": {"Vzz_1e21_V_per_m2": -6.96, "asymmetry": 0.0, "Vzz_axis": "along c (towards a neighbouring O)", "isotope": "67Zn", "quadrupole_coupling_size_MHz": 20.5, "highest_NQR_line_MHz": 6.16}, "O1": {"Vzz_1e21_V_per_m2": 5.38, "asymmetry": 0.0, "isotope": "17O", "quadrupole_coupling_size_MHz": 3.33, "highest_NQR_line_MHz": 0.998}, "O2": {"Vzz_1e21_V_per_m2": 5.64, "asymmetry": 0.0, "isotope": "17O", "quadrupole_coupling_size_MHz": 3.49, "highest_NQR_line_MHz": 1.05}, "Te": {"Vzz_1e21_V_per_m2": -1.37, "asymmetry": 0.0}, "Se": {"Vzz_1e21_V_per_m2": -11.7, "asymmetry": 0.0}}}, "ground_state": {"method": "r²SCAN", "program": "dft", "energy_above_hull_meV_per_atom": 13, "magnetic_order": "none"}, "run_times": {"this_property": ["r²SCAN single point with electric field gradients (8 atoms, 225 k-points): 15 s on 4 vCPUs (AMD EPYC)."]}}